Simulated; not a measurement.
{"formula": "La3CoO6", "space_group": "Cmc2_1", "property": "lattice thermal conductivity", "of": {"temperature_K": 600}, "method": {"name": "the phonons' Boltzmann equation with three-phonon, four-phonon and isotope scattering but none by spins, and wave-like tunnelling between branches, on forces from r²SCAN+U", "program": "The DFT code, phono3py 4.13 and FourPhonon 1.3, with our own scripts for the force constants", "known_error": "In our test of r²SCAN near 300 K on 7 crystals with such strongly damped phonons, it was typically a factor of 1.4 from the measured value, and mostly too low. None of those was a metal or a magnet, or held hydrogen."}, "notes": ["The crystal is taken as perfectly ordered, and any mixing of its elements on one kind of site, as in a solid solution, would usually lower the conductivity, and greatly if their masses differ widely.", "The conductivity is a mean over directions, for the perfect lattice as it is at 0 K, whether or not that survives to this temperature.", "The force constants were fitted to the forces in 70 randomly displaced supercells, with Born charges found by perturbation theory with PBEsol+U, on the crystal as relaxed in that, with a U of 3.32 eV on Co.", "The forces are those of the ferromagnetic state that was calculated, at 0 K. Heat that the spins carry is left out, and so is their scattering of phonons. That scattering would lower the lattice's part, above all where the spins are disordered. In our test at 300 K, MnF₂, MnO and MnTe, and NiO and Fe₂O₃ with a U, came out at 0.7 to 1.4 times their measured conductivities, but Cr₂O₃ at 3.4 times.", "The strongest bonds set the cubic forces' share, which says little of a loosely held atom.", "The carriers' medians are weighted by the heat that each mode carries, and that of the free path needn't be the product of the other two. These medians follow whichever modes still carry the heat, so more scattering can raise them.", "Branches are counted from the lowest at each wavevector.", "The phonons' mesh has 270 wavevectors, and a listed mode's share of the heat is that of all its equivalent wavevectors together. The modes nearest Γ also stand for the longer waves that the mesh misses, so their shares, and those of the lowest frequencies, depend on the mesh.", "Tunnelling between branches is in the conductivity, and is left out of the shares of the heat and of the medians.", "An element's sites are numbered in the order in which the structure lists them.", "The heat capacity and the diffusivity too are the vibrations' alone.", "Wavevectors q are in the reciprocal axes of the conventional cell. After ≡ comes the shortest equivalent one.", "The remaining notes are on the crystal's structure and ground state.", "In our tests on oxides, the gap in r²SCAN with a U missed measured ones by 0.5 eV on average, and was about as often too wide as too narrow.", "r²SCAN+U can choose the wrong magnetic order, or give one to a crystal that really has none."], "caution": "Some of these results are doubtful; see the notes after them.", "values": {"conductivity_W_per_m_K": 1.6, "conductivity_by_axis_W_per_m_K": {"a": 1.5, "b": 1.4, "c": 2.0}, "isotopically_pure_conductivity_W_per_m_K": 1.6, "conductivity_in_100_nm_grains_W_per_m_K": 1.4, "conductivity_by_axis_within_one_100_nm_grain_W_per_m_K": {"a": 1.3, "b": 1.2, "c": 1.7}, "frequency_below_which_heat_is_carried_in_100_nm_grains_cm-1": {"50%": 51, "90%": 224}, "percent_of_heat_by_the_lowest_three_branches_in_100_nm_grains": 68, "lattice_thermal_diffusivity_mm2_per_s": 0.65, "isochoric_heat_capacity_MJ_per_m3_K": 2.5, "heat_carriers": {"median_free_path_nm": 19, "median_speed_km_per_s": 2.5, "median_lifetime_ps": 5.3, "percent_of_heat_capacity_that_carries_half_the_heat": 0.36}, "frequency_below_which_heat_is_carried_cm-1": {"50%": 45, "90%": 167}, "percent_of_heat_by_frequency_cm-1": {"0 to 50": 57, "50 to 100": 25, "100 to 150": 7, "150 to 200": 2, "200 to 250": 1, "250 to 300": 1, "300 to 350": 2, "over 350": 4}, "percent_of_heat_by_branch": {"1": 18, "2": 32, "3": 24, "4": 4, "5": 2, "6": 1, "7 to 60": 19}, "modes_that_carry_the_most_heat": [{"branch": 3, "at": "q = (0, 0, 1/9)", "equivalent_wavevectors": 2, "frequency_cm-1": 39, "speed_km_per_s": 5.9, "lifetime_ps": 15, "percent_of_heat": 6.6}, {"branch": 2, "at": "q = (1/5, 0, 1/9)", "equivalent_wavevectors": 4, "frequency_cm-1": 28, "speed_km_per_s": 2.9, "lifetime_ps": 21, "percent_of_heat": 4.4}, {"branch": 3, "at": "q = (1/5, 0, 0)", "equivalent_wavevectors": 2, "frequency_cm-1": 38, "speed_km_per_s": 5.2, "lifetime_ps": 11, "percent_of_heat": 4.2}, {"branch": 2, "at": "q = (0, 0, 1/9)", "equivalent_wavevectors": 2, "frequency_cm-1": 17, "speed_km_per_s": 2.6, "lifetime_ps": 41, "percent_of_heat": 3.7}, {"branch": 3, "at": "q = (1/5, 0, 1/9)", "equivalent_wavevectors": 4, "frequency_cm-1": 51, "speed_km_per_s": 5.1, "lifetime_ps": 5.3, "percent_of_heat": 3.4}, {"branch": 3, "at": "q = (0, 1/3, 1/9)", "equivalent_wavevectors": 4, "frequency_cm-1": 60, "speed_km_per_s": 4.8, "lifetime_ps": 4.2, "percent_of_heat": 3.0}, {"branch": 2, "at": "q = (1/5, 1/3, 1/9)", "equivalent_wavevectors": 8, "frequency_cm-1": 38, "speed_km_per_s": 2.6, "lifetime_ps": 8.3, "percent_of_heat": 2.9}, {"branch": 2, "at": "q = (0, 1/3, 0)", "equivalent_wavevectors": 2, "frequency_cm-1": 25, "speed_km_per_s": 2.6, "lifetime_ps": 20, "percent_of_heat": 2.9}], "heat_capacity_weighted_anharmonic_linewidth_percent_of_frequency": 6.2, "cubic_forces_at_classical_thermal_displacements_percent_of_harmonic": 26, "four_phonon_percent_of_heat_carrying_phonons_scattering": 12, "tunnelling_percent_of_conductivity": 33}, "structure": {"cell": {"a": 9.418, "b": 11.808, "c": 5.691}, "sites": [["La", "4a", 0, 0.1055, 0], ["La", "8b", 0.1972, 0.3898, 0.0411], ["Co", "4a", 0, 0.3144, 0.5754], ["O", "4a", 0, 0.2847, 0.2601], ["O", "4a", 0, 0.4524, 0.7223], ["O", "8b", 0.1514, 0.2403, 0.7472], ["O", "8b", 0.1593, 0.012, 0.2746]], "relaxed_in": "r²SCAN+U (U = 2.3 eV on Co)", "starting_structure": "a calculated one from the Open Quantum Materials Database"}, "ground_state": {"method": "r²SCAN+U", "program": "dft", "energy_above_hull_meV_per_atom": 9, "magnetic_order": "ferromagnetic"}, "notes_on_the_results": {"notes": ["The conductivity would be 10% higher without four-phonon scattering, and unchanged in the relaxation-time approximation.", "Our own correction for the longest sound waves, which phono3py's mesh samples poorly, gives 12% of the conductivity.", "The grains' walls are taken to scatter every phonon. The conductivity in grains includes 0.54 W/(m K) of tunnelling, which was calculated again with the walls' scattering added to the modes' widths. The values by axis within one grain include tunnelling.", "Tunnelling isn't calculated again for the mean values without four-phonon scattering and with one isotope of each element, but is held at 0.53 W/(m K).", "By the fitted force constants, the lowest optical mode at Γ is 70 cm⁻¹, with 86% of its kinetic energy on La (65% on La2 and 21% on La1); and the lowest mode of the waves that double the cell, at the zone-boundary point q = (1, 0, 0) ≡ (0, 1, 0), is 41 cm⁻¹, with 79% of its kinetic energy on La (78% on La2) and 12% on O. A mode can be low because its atoms are heavy, so these shares needn't show which atom is held most loosely.", "At 600 K its phonons are strongly damped. Heat then also shifts their frequencies, which is left out, and can change the value by a third or more.", "A separate calculation of its harmonic spectrum, by frozen waves, found no imaginary mode at its own wavevectors."]}, "run_times": {"this_property": ["Drawing of randomly displaced supercells: 2 s on 4 vCPUs (Intel Xeon).", "r²SCAN+U single point, 74 runs (spin-polarised): from 36 s (60 atoms, 6 k-points) to 4.0 min (100 atoms, 12 k-points) on 16 vCPUs (AMD EPYC), summing to 2.2 h.", "PBEsol+U single point, 5 runs (20 atoms, spin-polarised): from 14 s (16 k-points, light settings) to 65 s (120 k-points) on 4 vCPUs (AMD EPYC), summing to 2.3 min.", "PBEsol+U search for the lowest filling of the orbitals, 2 runs (20 atoms, 8 k-points, spin-polarised, light settings): 13 to 50 s each on 4 vCPUs (AMD EPYC).", "PBEsol+U relaxation (20 atoms, 32 k-points, spin-polarised, 7 steps): 25 s on 16 vCPUs (AMD EPYC).", "PBEsol+U single point with band energies, 2 runs (20 atoms, 120 k-points, spin-polarised): 26 s (bands at 13 k-points) and 37 s (bands at 57 k-points) on 16 vCPUs (AMD EPYC).", "PBEsol+U DFPT permittivity and Born charges with their ground state (20 atoms, 90 k-points, spin-polarised): 10 min on 16 vCPUs (AMD EPYC).", "phono3py and FourPhonon, phonon Boltzmann transport with three-phonon scattering and randomly sampled four-phonon processes, after a fit of force constants to given forces (20 atoms, 270 three-phonon q-points): 4.9 min on 16 vCPUs (AMD EPYC).", "Together these used 39 vCPU-hours."]}}